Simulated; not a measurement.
{"property": "formation energy and charge levels of a defect in a 2D semiconductor or insulator", "host": "monolayer SnS₂ (1T)", "formula": "SnS2", "defect": "Pb on a site of Sn", "symbol": "Pb_Sn", "series": ["Atoms on a site of Sn, in monolayer SnS₂, with what is put in changing", "Monolayers with Pb on the site of a cation, with the host changing"], "method": "Plane-wave PAW DFT in our DFT code, on a free-standing monolayer that repeats only in its plane, with no symmetry and no vibrations. r²SCAN+rVV10 made 58 rough relaxations in a cell of 36 sites at one k-point, from different sites, remade bonds, random moves and net spins, and from the lowest neutral shapes among 120 relaxations in the learned potential PET-MAD and in another. r²SCAN+rVV10 relaxed the lowest few at each charge in the main cell of 108 sites at Γ, and HSE06, which has no dispersion here, relaxed the lowest few of those, and each charge's shape at the next. r²SCAN+rVV10 also tried HSE06's lowest. rev-vdW-DF2 relaxed only r²SCAN+rVV10's lowest, or failing that HSE06's. Each of these three functionals has its own lattice, which is held. Forces were brought under 0.025 eV/Å. The charges from −2 to +2 were tried. The screened hybrid is a single point on HSE06's structure. It is r²SCAN with a share of exact exchange that follows the sheet's calculated screening, from 13% at short range to 100% at long range. Spin–orbit coupling is only in the values that name it, which are single points with any moment along the normal. Each listed charge's lowest state in the main cell was tested by our DFT code's search for lower electronic states. A charged cell is corrected to a lone defect by our own form of the dielectric-slab correction (after Komsa and others, Phys. Rev. X 4, 031044), with r²SCAN+rVV10's static polarisabilities and the far atoms' potentials.", "lab_check_and_known_error": "This kind missed its lab check for levels, sites and ionisation energies, and passed it for the type of doping. The levels were measured by tunnelling in Mo and W dichalcogenides on substrates, while these sheets are free, and are themselves uncertain by 0.1 to 0.35 eV. With spin–orbit shifts added, HSE06's one-electron levels missed 21 measured depths by 0.30 eV on average (14% of the gap, against a mark of 10%), mostly by being shallower, and ordered 87% of clearly different pairs rightly. Its charge transition levels missed 12 by 0.29 eV (15%), the screened hybrid's by 0.27 (14%), and both ordered only 55% rightly. HSE06 had the measured type of doping in 24 of 26 cases, and the site, shape or spin in 10 of 14, some of them measured on thicker crystals, and two hosts' ionisation energies missed by 3% on average. Before doubtful measurements were set aside those were 25 of 29, 10 of 15 and, for three hosts, 6%. No formation energy was checked against a measurement. In r²SCAN+rVV10, and mostly in Mo and W dichalcogenides, a cell about twice as large moved formation energies and levels by 0.02 eV on average (under 1% of the mean energy or gap), though a shallow carrier's can move by 0.2. In that functional VASP repeated 49 formation energies to 0.02 eV on average (0.7% of their mean size), and 99 levels to under 0.01 eV (0.3% of the gap). In 59 cases from across this kind, a search with three times the starts found an HSE06 state that was over 0.1 eV lower (4% of a typical gap) at 10 of 195 charges, by up to 0.85 eV, though at none in a Mo or W dichalcogenide.", "definitions": "A defect counts as named while its guests stay near their sites and no other atom leaves its own by most of a bond. Other defects of the same atoms, such as swaps, weren't searched in full. Charge transition levels are thermodynamic, between the lowest shapes and spins found at each charge, and include the weakly screened energy of charging a sheet in vacuum. Of the band gaps, only the screened hybrid's and G₀W₀'s have that energy too, so a level just beyond another method's edge (a negative depth) can be inside a free sheet's gap. The screened hybrid's depths can be a few tenths of an eV too large, as its gap is mostly wider than G₀W₀'s and lacks spin–orbit coupling. A substrate or a dielectric would narrow the gap, and make donors and acceptors shallower. A carrier spreads over the cell if its mean weight on the outer half of the atoms is over 60% of that on all. A charge that is only such a carrier isn't counted, and a method that doesn't hold a charge has no value for its levels. A defect that is positive at mid-gap acts as a donor, and one that is negative as an acceptor, while a neutral one may still be a deep trap. There two charges are given where a level lies within 0.1 eV, and a neutral defect's spread carrier counts as given up. The screening length is 2π times the in-plane polarisability. One-electron levels are Kohn–Sham eigenvalues above that method's valence band, aligned by the far atoms with no charge correction. They're among the ten bands on either side of the last filled one, less those that spread over the cell. Without spin or spin–orbit coupling each holds two electrons. HSE06's solid reservoirs have r²SCAN+rVV10's cells, which are scaled to its own minimum unless they hold layers, chains or molecules. In a limit that is rich in one of the host's elements, the monolayer sets the other's, and no further compound is considered. A method in which the monolayer is unstable against its elements has no such limits. Heights count from the bent sheet, and nearest atoms are in Å from the defect's middle, with z along the normal. Moments are Hirshfeld's. A small v is a vacancy.", "notes": ["In the screened hybrid the charge +2 isn't listed as stable, since it's the lowest only at Fermi levels where the perfect sheet itself traps carriers, or within 0.05 eV of those.", "In HSE06 the charge +2 is stable over less than 0.15 eV, which is within the method's error."], "host_values": {"lattice_constants_Å": {"HSE06": [3.66], "r²SCAN+rVV10": [3.655], "rev-vdW-DF2": [3.683]}, "bonds_in_HSE06_Å": {"Sn–S": [2.56]}, "band_gap_eV": {"HSE06": 2.52, "screened hybrid": 3.58, "r²SCAN+rVV10": 1.95, "rev-vdW-DF2": 1.48, "r²SCAN+rVV10 with spin–orbit coupling": 1.96, "G₀W₀ from r²SCAN, on HSE06's structure": 3.38}, "valence_band_from_the_vacuum_eV": {"HSE06": -7.44, "screened hybrid": -8.03, "r²SCAN+rVV10": -7.11, "rev-vdW-DF2": -6.95, "r²SCAN+rVV10 with spin–orbit coupling": -7.11}, "static_screening_length_in_r²SCAN+rVV10_Å": 46.2, "carriers_trapped_by_the_perfect_sheet": {"about": "In the same cells and methods, the sheet with no defect was searched for a pair of holes or of electrons that traps itself, from joined atoms and broken bonds, and in HSE06 for a single carrier, from a few distortions. A positive depth means that they are lower trapped than in the band, and a negative one that the state is metastable. No barrier to trapping was calculated, and none of this was checked against a measurement.", "states": [{"carriers": "two holes", "structure_in_HSE06": "Of the host's atoms, these have drawn together: S–S from 3.66 to 2.11 Å. Of the host's atoms, these have drawn apart: S–Sn from 2.56 to 3.73 Å and S–Sn from 2.56 to 3.74 Å. The sheet bends by 0.2 Å across the cell.", "transition": "(+2/0)", "above_the_valence_band_eV": {"HSE06": 0.08, "screened hybrid": 0.51, "r²SCAN+rVV10": -0.37}}]}, "formation_energy_eV_per_formula_unit": {"HSE06": -1.36, "r²SCAN+rVV10": -1.38, "rev-vdW-DF2": -1.11}}, "formation_energy_when_neutral_eV": {"from fcc Pb and α-Sn": {"HSE06": 1.47, "r²SCAN+rVV10": 1.41, "rev-vdW-DF2": 1.34}, "on the two limits": "They are lower bounds, since a guest's own compounds with the host's elements may form first, which can raise them by several eV.", "Sn-rich, with Pb from fcc Pb": {"HSE06": 1.47, "r²SCAN+rVV10": 1.41, "rev-vdW-DF2": 1.34}, "S-rich, with Pb from fcc Pb": {"HSE06": 0.11, "r²SCAN+rVV10": 0.03, "rev-vdW-DF2": 0.23}}, "charge_with_the_Fermi_level_at_mid_gap": {"HSE06": "0", "screened hybrid": "0", "r²SCAN+rVV10": "0", "rev-vdW-DF2": "0"}, "charges_stable_within_the_gap": {"HSE06": [2, 0, -1], "screened hybrid": [0, -1, -2]}, "charge_transition_levels": [{"transition": "(+2/+1)", "caution": "Some of these results are doubtful; see the notes after them.", "from_the_vacuum_eV": {"HSE06": -7.05, "screened hybrid": -7.14, "r²SCAN+rVV10": -7.08, "rev-vdW-DF2": -7.16, "r²SCAN+rVV10 with spin–orbit coupling": -7.04}, "above_the_valence_band_eV": {"HSE06": 0.4, "screened hybrid": 0.89, "r²SCAN+rVV10": 0.03, "rev-vdW-DF2": -0.21, "r²SCAN+rVV10 with spin–orbit coupling": 0.07}, "below_the_conduction_band_eV": {"HSE06": 2.13, "screened hybrid": 2.7, "r²SCAN+rVV10": 1.92, "rev-vdW-DF2": 1.7, "r²SCAN+rVV10 with spin–orbit coupling": 1.88}, "notes_on_the_results": {"caution": ["At the charge +1 the carrier is lower when spread over the cell in r²SCAN+rVV10, where a higher state that holds it is counted. In HSE06 the charge +1 is never the lowest (negative U)."]}}, {"transition": "(+1/0)", "caution": "Some of these results are doubtful; see the notes after them.", "from_the_vacuum_eV": {"HSE06": -7.57, "screened hybrid": -7.8, "r²SCAN+rVV10": -7.8, "rev-vdW-DF2": -7.44, "r²SCAN+rVV10 with spin–orbit coupling": -7.82}, "above_the_valence_band_eV": {"HSE06": -0.13, "screened hybrid": 0.22, "r²SCAN+rVV10": -0.68, "rev-vdW-DF2": -0.49, "r²SCAN+rVV10 with spin–orbit coupling": -0.71}, "below_the_conduction_band_eV": {"HSE06": 2.65, "screened hybrid": 3.36, "r²SCAN+rVV10": 2.64, "rev-vdW-DF2": 1.98, "r²SCAN+rVV10 with spin–orbit coupling": 2.67}, "notes_on_the_results": {"caution": ["In HSE06 and the screened hybrid the perfect sheet's own level for trapped holes is deeper than this one or within 0.2 eV of it, so in this step the defect holds them little better, if at all. At the charge +1 the carrier is lower when spread over the cell in r²SCAN+rVV10, where a higher state that holds it is counted. In HSE06 the charge +1 is never the lowest (negative U)."]}}, {"transition": "(0/-1)", "from_the_vacuum_eV": {"HSE06": -5.34, "screened hybrid": -5.41, "r²SCAN+rVV10": -5.38, "rev-vdW-DF2": -5.55, "r²SCAN+rVV10 with spin–orbit coupling": -5.35}, "above_the_valence_band_eV": {"HSE06": 2.1, "screened hybrid": 2.62, "r²SCAN+rVV10": 1.73, "rev-vdW-DF2": 1.4, "r²SCAN+rVV10 with spin–orbit coupling": 1.76}, "below_the_conduction_band_eV": {"HSE06": 0.43, "screened hybrid": 0.97, "r²SCAN+rVV10": 0.22, "rev-vdW-DF2": 0.09, "r²SCAN+rVV10 with spin–orbit coupling": 0.19}}, {"transition": "(-1/-2)", "from_the_vacuum_eV": {"HSE06": -4.77, "screened hybrid": -4.79, "r²SCAN+rVV10": -4.73, "rev-vdW-DF2": -4.93, "r²SCAN+rVV10 with spin–orbit coupling": -4.7}, "above_the_valence_band_eV": {"HSE06": 2.67, "screened hybrid": 3.24, "r²SCAN+rVV10": 2.38, "rev-vdW-DF2": 2.02, "r²SCAN+rVV10 with spin–orbit coupling": 2.41}, "below_the_conduction_band_eV": {"HSE06": -0.15, "screened hybrid": 0.35, "r²SCAN+rVV10": -0.43, "rev-vdW-DF2": -0.53, "r²SCAN+rVV10 with spin–orbit coupling": -0.45}}, {"transition": "(+2/0)", "from_the_vacuum_eV": {"HSE06": -7.31, "screened hybrid": -7.47, "r²SCAN+rVV10": -7.44, "rev-vdW-DF2": -7.3, "r²SCAN+rVV10 with spin–orbit coupling": -7.43}, "above_the_valence_band_eV": {"HSE06": 0.13, "screened hybrid": 0.55, "r²SCAN+rVV10": -0.33, "rev-vdW-DF2": -0.35, "r²SCAN+rVV10 with spin–orbit coupling": -0.32}, "below_the_conduction_band_eV": {"HSE06": 2.39, "screened hybrid": 3.03, "r²SCAN+rVV10": 2.28, "rev-vdW-DF2": 1.84, "r²SCAN+rVV10 with spin–orbit coupling": 2.27}, "notes_on_the_results": {"caution": ["In HSE06 and the screened hybrid the perfect sheet's own level for trapped holes is deeper than this one or within 0.2 eV of it, so in this step the defect holds them little better, if at all."]}}], "agreement_of_the_methods": "HSE06, r²SCAN+rVV10 and rev-vdW-DF2 agree on the sign of the formation energy from the elements, and span 0.13 eV, or 9% of the largest. HSE06, screened hybrid, r²SCAN+rVV10 and rev-vdW-DF2 agree on its charge at mid-gap. From the vacuum, the 4 functionals' (+2/+1) levels span 0.11 eV, or 4% of HSE06's gap. From the vacuum, the 4 functionals' (+1/0) levels span 0.36 eV, or 14% of HSE06's gap. From the vacuum, the 4 functionals' (0/-1) levels span 0.21 eV, or 8% of HSE06's gap. From the vacuum, the 4 functionals' (-1/-2) levels span 0.20 eV, or 8% of HSE06's gap. From the vacuum, the 4 functionals' (+2/0) levels span 0.17 eV, or 7% of HSE06's gap.", "states": [{"charge": 2, "method": "HSE06", "net_spin_μB": 0, "structure": "One Pb lies 0.50 Å along the normal and 0.13 Å sideways from a site of Sn, with 5 S at 2.53, 2.56 (×2), 2.64 and 2.69 Å. From it, that site's other neighbours are 1 S at 3.15 Å. Of the host's atoms, these have drawn together: S–S from 3.66 to 2.07 Å. Of the host's atoms, these have drawn apart: S–Sn from 2.56 to 3.71 Å and S–Sn from 2.56 to 3.88 Å. The sheet bends by 0.3 Å across the cell.", "Bader_charges_e": ["Pb +1.32"], "one_electron_levels_in_the_gap_eV": {"HSE06": ["0.04: filled, 93% on S, 5% on Sn", "1.86: empty, 73% on S, 19% on Pb, 8% on Sn"], "r²SCAN+rVV10 with spin–orbit coupling": ["0.04 (×2): filled", "1.23 (×2): empty"]}, "charge_correction_eV": 2.4, "nearest_atoms": ["Pb 0.00 0.00 -0.66", "S 0.72 1.28 1.60", "S -1.68 -1.10 1.06", "S -1.91 1.13 -1.88", "S 0.19 -2.30 -1.76", "S 2.18 1.05 -1.50", "S 1.90 -0.41 1.82", "Sn -3.62 -0.10 -0.29", "Sn -1.76 -3.27 -0.26", "Sn 2.13 3.07 0.16", "Sn 3.86 0.02 0.21", "Sn -1.97 3.24 -0.40", "Sn 1.96 -3.45 -0.30"]}, {"charge": 1, "method": "HSE06", "net_spin_μB": 1, "structure": "One Pb lies 0.52 Å along the normal from a site of Sn, with 6 S at 2.69 (×2), 2.71, 2.75 and 2.93 (×2) Å. Of the host's atoms, these have drawn together: S–S from 3.66 to 2.08 Å. Of the host's atoms, these have drawn apart: S–Sn from 2.56 to 3.81 Å and S–Sn from 2.56 to 3.82 Å. The sheet bends by 0.3 Å across the cell.", "largest_moments_μB": ["S 0.27", "Pb 0.16", "S 0.15", "S 0.13", "S 0.13"], "Bader_charges_e": ["Pb +1.16"], "one_electron_levels_in_the_gap_eV": {"HSE06": ["0.04: up, filled, 92% on S, 7% on Sn", "0.20: up, filled, 93% on S", "0.86: up, filled, 76% on S, 19% on Pb, 5% on Sn", "0.07: down, filled, 92% on S, 7% on Sn", "0.29: down, filled, 94% on S", "1.72: down, empty, 75% on S, 18% on Pb, 8% on Sn"], "r²SCAN+rVV10 with spin–orbit coupling": ["0.05: filled", "0.25: filled", "0.31: filled", "0.80: filled", "1.23: empty"]}, "charge_correction_eV": 0.6, "nearest_atoms": ["Pb 0.00 0.00 -0.73", "S 1.68 -0.23 1.66", "S -1.83 -1.06 1.03", "S 0.64 1.57 1.66", "S 0.02 -2.41 -1.93", "S -2.08 1.23 -1.92", "S 2.23 1.29 -1.58", "Sn -1.86 -3.18 -0.34", "Sn -3.68 -0.02 -0.33", "Sn 3.74 0.17 0.15", "Sn 2.01 3.15 0.15", "Sn 1.81 -3.40 -0.46", "Sn -2.04 3.27 -0.45"], "next_states_found": [{"higher_by_eV": {"HSE06": 0.06}, "net_spin_μB": 1, "structure": "One Pb lies on a site of Sn, with 6 S at 2.64 Å."}]}, {"charge": 0, "method": "HSE06", "net_spin_μB": 0, "structure": "One Pb lies on a site of Sn, with 6 S at 2.64 Å.", "Bader_charges_e": ["Pb +1.38"], "one_electron_levels_in_the_gap_eV": {"HSE06": ["2.13: empty, 70% on S, 16% on Pb, 14% on Sn"], "r²SCAN+rVV10 with spin–orbit coupling": ["1.56 (×2): empty"]}, "nearest_atoms": ["Pb 0.00 0.00 0.00", "S 0.00 2.19 1.47", "S -1.90 -1.09 1.47", "S 0.00 -2.19 -1.47", "S 1.90 1.10 -1.47", "S 1.89 -1.09 1.48", "S -1.90 1.10 -1.48", "Sn -1.84 3.19 0.00", "Sn 1.84 -3.19 0.01", "Sn 3.68 0.00 0.01", "Sn 1.84 3.19 0.00", "Sn -1.84 -3.19 0.00", "Sn -3.68 0.00 -0.01"], "next_states_found": [{"higher_by_eV": {"HSE06": 1.15}, "net_spin_μB": 0, "structure": "One Pb lies 0.63 Å along the normal from a site of Sn, with 6 S at 2.82 (×2), 2.87, 2.89 and 2.96 (×2) Å. Of the host's atoms, these have drawn together: S–S from 3.66 to 2.08 Å. Of the host's atoms, these have drawn apart: S–Sn from 2.56 to 3.80 Å (×2). The sheet bends by 0.4 Å across the cell."}]}, {"charge": -1, "method": "HSE06", "net_spin_μB": 1, "structure": "One Pb lies on a site of Sn, with 6 S at 2.75 Å.", "largest_moments_μB": ["Pb 0.17", "S 0.11", "S 0.11", "S 0.11", "S 0.11", "S 0.11", "S 0.11"], "Bader_charges_e": ["Pb +1.20"], "one_electron_levels_in_the_gap_eV": {"HSE06": ["1.40: up, filled, 73% on S, 19% on Pb, 8% on Sn", "0.28 (×2): down, filled, 93% on S, 5% on Sn", "2.05: down, empty, 71% on S, 17% on Pb, 13% on Sn"], "r²SCAN+rVV10 with spin–orbit coupling": ["0.15 (×2): filled", "0.26 (×2): filled", "1.30: filled", "1.56: empty"]}, "charge_correction_eV": 0.6, "nearest_atoms": ["Pb 0.00 0.00 0.00", "S 1.99 1.15 -1.50", "S -1.99 1.15 -1.50", "S 0.00 -2.30 -1.50", "S 1.99 -1.15 1.51", "S -1.99 -1.15 1.51", "S 0.00 2.30 1.51", "Sn -1.83 3.18 0.00", "Sn 1.83 3.18 0.00", "Sn 1.83 -3.18 0.00", "Sn -1.84 -3.17 0.00", "Sn -3.67 0.00 0.00", "Sn 3.67 0.00 0.00"]}, {"charge": -2, "method": "HSE06", "net_spin_μB": 0, "structure": "One Pb lies on a site of Sn, with 6 S at 2.86 Å.", "Bader_charges_e": ["Pb +1.08"], "one_electron_levels_in_the_gap_eV": {"HSE06": ["0.38 (×2): filled, 93% on S, 5% on Sn", "1.39: filled, 75% on S, 17% on Pb, 8% on Sn"], "r²SCAN+rVV10 with spin–orbit coupling": ["0.39 (×4): filled", "1.34 (×2): filled"]}, "charge_correction_eV": 2.4, "nearest_atoms": ["Pb 0.00 0.00 -0.02", "S 2.09 -1.20 1.52", "S 0.00 2.41 1.52", "S -2.08 -1.20 1.54", "S 0.00 -2.42 -1.54", "S 2.09 1.21 -1.56", "S -2.10 1.21 -1.54", "Sn -1.83 3.17 -0.01", "Sn 3.66 0.00 -0.02", "Sn 1.83 3.17 -0.02", "Sn -3.65 0.00 0.00", "Sn 1.83 -3.17 -0.01", "Sn -1.83 -3.16 0.00"]}], "lowest_neutral_shapes_of_the_search": [{"method": "r²SCAN+rVV10, roughly, in the small cell", "above_the_lowest_eV": 0.0, "net_spin_μB": 0, "structure": "One Pb lies on a site of Sn, with 6 S at 2.65 Å."}, {"method": "r²SCAN+rVV10, roughly, in the small cell", "above_the_lowest_eV": 1.69, "net_spin_μB": 0, "structure": "One Pb lies 0.47 Å along the normal from a site of Sn, with 6 S at 2.81 (×3), 2.87 and 2.94 (×2) Å. Of the host's atoms, these have drawn together: S–S from 3.66 to 2.08 Å. Of the host's atoms, these have drawn apart: S–Sn from 2.57 to 3.86 Å and S–Sn from 2.57 to 3.87 Å. The sheet bends by 0.1 Å across the cell."}], "run_times": ["r²SCAN+rVV10 single point in our DFT code (36 atoms): 12 s on 4 vCPUs (AMD EPYC).", "r²SCAN+rVV10 rough relaxations of the search, up to eight in turn, in our DFT code, 13 runs (36 atoms): 19 to 1,295 s each on 4 vCPUs (AMD EPYC, Intel Xeon).", "relaxations with a learned potential, and not DFT (36 atoms): 8 s on one shared H100.", "relaxations with the learned potential PET-MAD, and not DFT (36 atoms): 65 s on 16 vCPUs (AMD EPYC).", "r²SCAN+rVV10 single point in our DFT code, 7 runs (108 atoms): 27 to 95 s each on 16 vCPUs (AMD EPYC, Intel Xeon).", "r²SCAN+rVV10 relaxation in our DFT code, 7 runs (108 atoms): 53 to 113 s each on 16 vCPUs (AMD EPYC, Intel Xeon).", "HSE06 single point in our DFT code (108 atoms): 14 s on one H100.", "HSE06 relaxation in our DFT code, 10 runs (108 atoms): 128 to 552 s each on 16 vCPUs (AMD EPYC, Intel Xeon).", "HSE06 relaxation in our DFT code, 3 runs (108 atoms): 14 to 15 s each on one H200.", "HSE06 search for a lower electronic state in our DFT code, 5 runs (108 atoms): 23 to 29 s each on one H200.", "r²SCAN+rVV10 search for a lower electronic state in our DFT code, 5 runs (108 atoms): 68 to 271 s each on 16 vCPUs (AMD EPYC, Intel Xeon).", "screened hybrid single point in our DFT code (108 atoms): 26 s on one H200.", "screened hybrid single point with a search for a lower electronic state in our DFT code, 5 runs (108 atoms): 29 to 74 s each on one H200.", "rev-vdW-DF2 single point in our DFT code (108 atoms): 23 s on 16 vCPUs (AMD EPYC).", "rev-vdW-DF2 relaxation with a search for a lower electronic state in our DFT code, 5 runs (108 atoms): 43 to 205 s each on 16 vCPUs (AMD EPYC, Intel Xeon).", "r²SCAN+rVV10 spin–orbit single point in our DFT code (108 atoms): 13 s on one H200.", "r²SCAN+rVV10 spin–orbit single point with a search for a lower electronic state in our DFT code, 5 runs (108 atoms): 10 to 22 s each on one H200.", "HSE06 search for a lower electronic state in our DFT code (108 atoms): 2,743 s on 16 vCPUs (Intel Xeon)."]}